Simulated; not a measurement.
{"formula": "Ti4Fe3Pd", "space_group": "P4/mmm", "property": "optical response and colour of a metal", "method": {"name": "r²SCAN", "program": "dft", "known_error": "In our tests on 21 metals, its reflectance near 633 nm missed the measured one by 4 percentage points in the median, but by 19 to 28 in copper, TiN and AuAl₂, and in an earlier test by 38 in VN."}, "notes": ["The spectrum is that of independent particles, without local fields or spin–orbit coupling. The free electrons' damping isn't calculated, but taken as 0.1 eV. The transitions between bands are smeared by 0.1 eV, and their lifetimes, which would smooth peaks and dips, are left out.", "A reflectance is a flat surface's at normal incidence, and the colour is that of its mirror reflection in daylight. They and ε are means over polarisations. The film is free-standing and has that mean ε, and the sunlight is AM1.5G. The sphere is far smaller than the wavelength, and a value for a range is a mean over photon energy. The dip is the lowest clear local minimum from 390 to 750 nm, and its place is only rough.", "These are the figures of the magnetic order that is given, and can change much with that order. The plasma energy and colour can be far off if the moments are false.", "The lowest plasmon is taken as the first energy at which ε₁ rises through zero with an ε₂ under 2, or under 5 if that zero is sharp. The strongest peak of energy loss can lie far higher. Over 8 eV ε₁ often grazes zero, so the plasmon can be many eV wide, and another zero could have counted. Its energy hasn't been tested against measurement.", "The remaining notes are on the crystal's structure and ground state.", "r²SCAN puts the magnetic metals Cr, Fe and Co too low in energy beside many of their compounds, so one that has been made can seem unstable, most of all where that element is among its competing phases.", "r²SCAN can give a metal moments that are too large, or that the real one lacks, and can choose the wrong order."], "structure": {"cell": {"a": 4.29, "c": 6.108}, "sites": [["Ti", "4i", 0, 0.5, 0.2385], ["Fe", "1a", 0, 0, 0], ["Fe", "1b", 0, 0, 0.5], ["Fe", "1c", 0.5, 0.5, 0], ["Pd", "1d", 0.5, 0.5, 0.5]], "relaxed_in": "r²SCAN", "starting_structure": "a calculated one from the Alexandria database"}, "values": {"unscreened_plasma_energy_of_free_electrons_eV": 4.96, "least_unscreened_plasma_energy_over_polarisations_eV": 4.88, "polarisation_of_plasmon_and_onset": "none, as they are those of the mean ε", "lowest_plasmon_eV": 14.2, "interband_onset_eV": null, "reflectance_percent": {"450 nm": 46, "550 nm": 49, "633 nm": 55, "650 nm": 57}, "permittivity_at_633_nm": {"ε1": -2.4, "ε2": 19}, "dip_in_reflectance": {"wavelength_nm": 440, "reflectance_percent": 46}, "interband_ε2": {"0.5 eV": 28, "0.75 eV": 36, "1 eV": 33, "1.25 eV": 30, "1.5 eV": 32, "2 eV": 18, "3 eV": 18, "5 eV": 10}, "plasmonic_quality_−ε1/ε2_at_633_nm": 0.13, "colour_CIELAB": {"L*": 76, "a*": 3, "b*": 4, "C*": 5}, "sunlight_absorbed_by_an_opaque_piece_percent": 42, "daylight_through_a_10_nm_film_percent": 26, "width_of_hyperbolic_range_eV": 0.0, "absorption_of_a_small_sphere_in_water_um2_per_um3": {"400 to 700 nm": 13, "700 to 1350 nm": 4.8}, "mean_interband_ε2_from_800_to_2500_nm": 32}, "ground_state": {"method": "r²SCAN", "program": "dft", "energy_above_hull_meV_per_atom": 27, "magnetic_order": "ferrimagnetic"}, "notes_on_the_results": {"notes": ["The free electrons' plasma energy is 4.96 eV (4.9 across c and 5.1 along c). The mean ε₁ first rises through zero at 1.26 eV, but with an ε₂ of 31 that is too damped to count as a plasmon. The lowest zero that is sharp, or has little loss, is the plasmon at 14.20 eV.", "Up to 8 eV, the mean ε₂ of the transitions between bands has local peaks of 37 at 0.8 eV and 22 at 3.4 eV. It is already over 1 at 0.3 eV, the lowest energy that is looked at, so no onset is given. A clear window, in which it stays under 1 just above the plasmon, is looked for only where the plasmon lies under 5 eV.", "The absorption of a small sphere of it in water has no strong, clear peak between 0.5 and 5 eV, but rises to 53 μm² per μm³ by 5 eV. The sphere's plasmon needs ε₁ near −3.5 and a small ε₂.", "From 3.46 eV to 3.57 eV, ε₁ is negative for one polarisation and positive for another, and that is the widest of several such stretches. But to count as hyperbolic it has to be larger in size than ε₂ in both, and no such range is 0.05 eV wide. Within that stretch it comes nearest at 3.52 eV, where ε is −0.61 + 22i across c and 0.71 + 21i along c."]}, "run_times": {"this_property": ["r²SCAN single point with independent-particle optics (8 atoms, 768 k-points, 384-point k-mesh for the optics, 136 bands, k·p interpolation between the k-points, spin-polarised): 94 s on 4 vCPUs (AMD EPYC)."]}}